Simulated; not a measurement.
{"formula": "Ca2FeO3Cl", "space_group": "P4/nmm", "property": "surface energy and band edges", "of": {"face": "(1 0 2)", "termination": "O, with Fe at 0.17 Å, Ca at 0.96 Å, O at 1.09 Å and O at 1.67 Å beneath it as cut"}, "method": {"name": "r²SCAN+U (U = 2.5 eV on Fe) on a slab, with HSE06 for the band edges that are marked so", "program": "dft", "known_error": "Magnets with a gap are untested, and on ten faces of other crystals ionisation energies were on average 0.8 eV too low in r²SCAN and 0.4 eV off in HSE06, and up to 1.7 and 1.1 too low. No slab in those tests had a U."}, "notes": ["The slab was started in the crystal's magnetic order, and no other was tried at the face.", "The band edges are the crystal's own, and leave out the face's states in the gap.", "The moments are sizes, for each element's outermost atoms, however deep those lie. Each is within a sphere whose radius is about 0.4 of its atom's shortest bond, so a change in that bond at the face changes the value by that alone.", "The cut isn't flat, but goes round some atoms.", "The cut breaks 13.3 Ca–O (2.42 to 2.73 Å), 9.9 Ca–Cl (2.94 to 3.32 Å), 3.3 Fe–Cl (2.97 Å) and 3.3 Fe–O (1.95 Å) bonds per nm², for the two new faces together.", "With a U, the d or f electrons at a face may have several states, and no other was sought.", "The slab is bare and stoichiometric. A learned potential (PET-OMat) chose its cut and starting positions, from which r²SCAN+U relaxed it, with its middle held. A reconstruction may have been missed.", "The remaining notes are on the crystal's structure and ground state.", "In our tests on oxides, the gap in r²SCAN with a U missed measured ones by 0.5 eV on average, and was about as often too wide as too narrow.", "r²SCAN+U can choose the wrong magnetic order, or give one to a crystal that really has none."], "caution": "Some of these results are doubtful; see the notes after them.", "structure": {"origin_choice": 2, "cell": {"a": 3.831, "c": 13.763}, "sites": [["Ca", "2c", 0.25, 0.25, 0.0934], ["Ca", "2c", 0.25, 0.25, 0.3376], ["Fe", "2c", 0.25, 0.25, 0.7945], ["O", "2c", 0.25, 0.25, 0.932], ["O", "4f", 0.75, 0.25, 0.2302], ["Cl", "2c", 0.25, 0.25, 0.5791]], "relaxed_in": "r²SCAN+U (U = 2.5 eV on Fe)", "starting_structure": "a measured one from the Crystallography Open Database", "slab": {"atoms": 168, "thickness_A": 20.1, "surface_cell": {"a": 7.66, "b": 15.75, "gamma": 90.0}}}, "values": {"surface_energy_J_per_m2": 0.82, "ionisation_energy_eV": 4.83, "electron_affinity_eV": 2.01, "ionisation_energy_hse06_eV": 5.41, "electron_affinity_hse06_eV": 1.53, "gap_at_face_eV": 2.0, "filled_surface_states_above_valence_top_eV": 0.25, "empty_surface_states_below_conduction_bottom_eV": 0.56, "tensile_surface_stress_averaged_over_directions_N_per_m": 1.3, "outer_atoms_move_out_from_slab_middle_A": {"O": 0.01}, "moment_within_spheres_of_topmost_atoms_μB": {"Fe": 3.66}, "their_moment_within_spheres_in_the_crystal_μB": {"Fe": 3.77}}, "ground_state": {"method": "r²SCAN+U", "program": "dft", "energy_above_hull_meV_per_atom": 6, "magnetic_order": "antiferromagnetic"}, "notes_on_the_results": {"notes": ["Relaxed in a learned potential, the crystal itself gains a little by distorting, which may have lowered this surface energy by up to 0.06 J/m².", "The surface stress isn't converged with thickness: a thinner slab gives 1.1 N/m.", "Another cut of this face gives 0.78 J/m²."]}, "run_times": {"this_property": ["The learned potential PET-OMat, first guess at the structure, which DFT may not use (28 atoms): 9 s on 4 vCPUs (Intel Xeon).", "The learned potential PET-OMat, screening and relaxations of candidate slabs, 6 runs: from 11 s (at most 96 atoms) to 8.2 min (at most 200 atoms, 9 faces) on 16 vCPUs, summing to 17 min.", "r²SCAN+U relaxation in a fixed cell, 8 runs (6 k-points, spin-polarised, cell with vacuum): from 81 s (84 atoms, 6 steps) to 8.4 min (168 atoms, 8 steps) on 16 vCPUs (AMD EPYC), summing to 36 min.", "r²SCAN+U single point, 15 runs (spin-polarised): from 13 s (28 atoms, 42 k-points) to 4.5 min (168 atoms, 6 k-points, cell with vacuum) on 16 vCPUs (AMD EPYC), summing to 26 min.", "r²SCAN+U single point with band energies, 4 runs (6 k-points, bands at 17 k-points, spin-polarised, cell with vacuum): from 7.5 min (140 atoms) to 14 min (168 atoms) on 16 vCPUs (AMD EPYC), summing to 43 min.", "r²SCAN+U single point with band energies (28 atoms, 16 k-points, bands at 1 k-point, spin-polarised): 20 s on 4 vCPUs (AMD EPYC).", "HSE06 single point with band energies (28 atoms, 16 k-points, bands at 1 k-point, spin-polarised): 32 s on 16 vCPUs (AMD EPYC).", "HSE06 single point, 4 runs (2 k-points, spin-polarised, cell with vacuum): from 3.8 min (84 atoms) to 6.0 min (112 atoms) on 16 vCPUs (AMD EPYC), summing to 19 min.", "Together these used 38 vCPU-hours.", "These runs were for 4 cuts of its faces together."]}}